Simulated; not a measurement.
{"material": "amorphous Si₀.₈Nd₀.₂O₁.₉ on 4H-SiC", "family": "amorphous insulators on GaN and silicon carbide", "design": {"channel": "4H-SiC", "host": "Si", "guest": "Nd", "share": 0.2, "nitrogen": 0}, "what": "one periodic stack of amorphous Si₀.₈Nd₀.₂O₁.₉ and 4H-SiC(0001), with two interfaces", "formula": "Nd8C120H24O88Si152", "method": "Quenched from the melt with the learned potential PET-MAD, and partly relaxed in r²SCAN (our DFT code) with the channel's inner planes held. The barriers use this stack's line-up, HSE06 edges for the channel, and dielectric-dependent PBE0 edges for the vibrating glass. The channel is two mirrored halves, whose backs are capped with hydrogen and face each other across a gap.", "check_against_measurements": {"summary": "Barriers for holes were compared with 18 photoemission values from three groups, mostly of simple oxides on GaN. A change of insulator within one group's values was 0.63 eV off, against 1.03 eV for predicting no change, but among the metal oxides alone it was hardly better than predicting no change. Barriers for electrons failed the same check (1.6 eV off, no better than no change), and oxynitrides, the interface's own dipole and the other properties are unchecked.", "properties": {"barrier for holes": {"bar": "missed, with an error in a change of 0.63 eV, where 0.5 was allowed and predicting no change gives 1.03", "least_change_taken_as_resolved": "0.65 eV"}}, "failed": {"barrier for electrons": "an error in a change of 1.63 eV, against a bar of 0.50 and 1.60 for predicting no change"}}, "known_limit": "Against 12 measured cases on GaN and SiC, ten of this method's conduction edges were within about 0.8 eV, as often high as low. MgO's was about 3 eV too low, and that of an oxide of Al and Ti 1.5 eV too high. So a change in the barrier for electrons between insulators was no better than predicting none. Where our DFT code holds a lanthanide's 4f shell in the core, it uses pslibrary's PAW files with an added f projector. That projector was set by agreement with VASP, so a repeat in VASP isn't wholly independent.", "caveats": ["The learned potential treated Nd as La. DFT has Nd with its 4f shell in the core, so the edges leave out any 4f levels.", "By our own rule, a cell is partly crystallised if its cations' strongest Bragg peak is over half a perfect crystal's. Glassy ones have 0.15 to 0.4 of it, and some lie between.", "The hybrid's gaps of these glasses can miss those of real films by about 2 eV either way. Silica's is 9.9 eV against a measured 8.9 (Afanas'ev and Stesmans, 2000), and MgO's barriers on GaN are 2.3 eV for holes and 0.1 for electrons, against a measured 1.2 and 2.8 (Supardan and colleagues, 2019)."], "against_photoemission": "This very pair wasn't compared. In the check's SiO₂ on 4H-SiC, the insulator's conduction edge over the channel's valence edge is 0.13 eV above one group's measured value, and the barrier for holes is 0.88 eV above one group's measured value. This design may miss by another amount.", "quench_ps": 13.8, "partly_crystallised": false, "strongest_bragg_peak_of_the_cations": 0.153, "barriers_ev": {"electrons": 2.248, "holes": 2.556}, "r2scan_gap_at_one_k_point_ev": 1.686, "largest_force_left_ev_angstrom": 0.063, "structure_from_learned_potential": {"lattice_angstrom": [[9.228, 5.328, 0.0], [-9.228, 5.328, 0.0], [0.0, 0.0, 47.92]], "sites_fractional": [["Si", 0.0008, 0.5054, 0.5714], ["Si", 0.1713, 0.8377, 0.5736], ["Si", 0.9939, 0.9982, 0.5701], ["Si", 0.1621, 0.3323, 0.5711], ["Si", 0.3319, 0.6674, 0.5726], ["Si", 0.323, 0.164, 0.5704], ["Si", 0.4946, 0.4932, 0.5734], ["Si", 0.6635, 0.8395, 0.5739], ["Si", 0.4978, 0.0052, 0.5702], ["Si", 0.6621, 0.3351, 0.572], ["Si", 0.8343, 0.6642, 0.5734], ["Si", 0.8245, 0.1628, 0.5733], ["C", 0.1682, 0.6698, 0.5587], ["C", 0.3315, 0.0029, 0.5582], ["C", 0.1606, 0.1663, 0.5569], ["C", 0.3316, 0.4997, 0.5597], ["C", 0.4973, 0.8349, 0.559], ["C", 0.4943, 0.3304, 0.5585], ["C", 0.6645, 0.6674, 0.5622], ["C", 0.8285, 0.9996, 0.5585], ["C", 0.6654, 0.1707, 0.5583], ["C", 0.8307, 0.4996, 0.5586], ["C", 0.9992, 0.8319, 0.5598], ["C", 0.9948, 0.3329, 0.5602], ["Si", 0.1673, 0.6677, 0.5196], ["Si", 0.3329, 0.0003, 0.5191], ["Si", 0.1658, 0.1667, 0.5185], ["Si", 0.3332, 0.5, 0.5197], ["Si", 0.4995, 0.8333, 0.5196], ["Si", 0.4989, 0.3326, 0.5193], ["Si", 0.6664, 0.6671, 0.5206], ["Si", 0.832, 0.9998, 0.5194], ["Si", 0.6669, 0.1678, 0.5193], ["Si", 0.8329, 0.4999, 0.5194], ["Si", 0.9999, 0.8324, 0.5199], ["Si", 0.9985, 0.3328, 0.5199], ["C", 0.1667, 0.5, 0.5063], ["C", 0.3333, 0.8333, 0.5063], ["C", 0.1667, 1.0, 0.5063], ["C", 0.3333, 0.3333, 0.5063], ["C", 0.5, 0.6667, 0.5063], ["C", 0.5, 0.1667, 0.5063], ["C", 0.6667, 0.5, 0.5063], ["C", 0.8333, 0.8333, 0.5063], ["C", 0.6667, 1.0, 0.5063], ["C", 0.8333, 0.3333, 0.5063], ["C", 0.0, 0.6667, 0.5063], ["C", 0.0, 0.1667, 0.5063], ["Si", 0.1667, 0.5, 0.4668], ["Si", 0.3333, 0.8333, 0.4668], ["Si", 0.1667, 1.0, 0.4668], ["Si", 0.3333, 0.3333, 0.4668], ["Si", 0.5, 0.6667, 0.4668], ["Si", 0.5, 0.1667, 0.4668], ["Si", 0.6667, 0.5, 0.4668], ["Si", 0.8333, 0.8333, 0.4668], ["Si", 0.6667, 1.0, 0.4668], ["Si", 0.8333, 0.3333, 0.4668], ["Si", 0.0, 0.6667, 0.4668], ["Si", 0.0, 0.1667, 0.4668], ["C", 0.1667, 0.6667, 0.4536], ["C", 0.3333, 0.0, 0.4536], ["C", 0.1667, 0.1667, 0.4536], ["C", 0.3333, 0.5, 0.4536], ["C", 0.5, 0.8333, 0.4536], ["C", 0.5, 0.3333, 0.4536], ["C", 0.6667, 0.6667, 0.4536], ["C", 0.8333, 0.0, 0.4536], ["C", 0.6667, 0.1667, 0.4536], ["C", 0.8333, 0.5, 0.4536], ["C", 0.0, 0.8333, 0.4536], ["C", 0.0, 0.3333, 0.4536], ["Si", 0.1667, 0.6667, 0.4142], ["Si", 0.3333, 0.0, 0.4142], ["Si", 0.1667, 0.1667, 0.4142], ["Si", 0.3333, 0.5, 0.4142], ["Si", 0.5, 0.8333, 0.4142], ["Si", 0.5, 0.3333, 0.4142], ["Si", 0.6667, 0.6667, 0.4142], ["Si", 0.8333, 0.0, 0.4142], ["Si", 0.6667, 0.1667, 0.4142], ["Si", 0.8333, 0.5, 0.4142], ["Si", 0.0, 0.8333, 0.4142], ["Si", 0.0, 0.3333, 0.4142], ["C", 1.0, 0.5, 0.4012], ["C", 0.1667, 0.8333, 0.4012], ["C", 0.0, 0.0, 0.4012], ["C", 0.1667, 0.3333, 0.4012], ["C", 0.3333, 0.6667, 0.4012], ["C", 0.3333, 0.1667, 0.4012], ["C", 0.5, 0.5, 0.4012], ["C", 0.6667, 0.8333, 0.4012], ["C", 0.5, 1.0, 0.4012], ["C", 0.6667, 0.3333, 0.4012], ["C", 0.8333, 0.6667, 0.4012], ["C", 0.8333, 0.1667, 0.4012], ["Si", 1.0, 0.5, 0.3617], ["Si", 0.1667, 0.8333, 0.3617], ["Si", 0.0, 0.0, 0.3617], ["Si", 0.1667, 0.3333, 0.3617], ["Si", 0.3333, 0.6667, 0.3617], ["Si", 0.3333, 0.1667, 0.3617], ["Si", 0.5, 0.5, 0.3617], ["Si", 0.6667, 0.8333, 0.3617], ["Si", 0.5, 1.0, 0.3617], ["Si", 0.6667, 0.3333, 0.3617], ["Si", 0.8333, 0.6667, 0.3617], ["Si", 0.8333, 0.1667, 0.3617], ["C", 0.1667, 0.6667, 0.3485], ["C", 0.3333, 0.0, 0.3485], ["C", 0.1667, 0.1667, 0.3485], ["C", 0.3333, 0.5, 0.3485], ["C", 0.5, 0.8333, 0.3485], ["C", 0.5, 0.3333, 0.3485], ["C", 0.6667, 0.6667, 0.3485], ["C", 0.8333, 0.0, 0.3485], ["C", 0.6667, 0.1667, 0.3485], ["C", 0.8333, 0.5, 0.3485], ["C", 0.0, 0.8333, 0.3485], ["C", 0.0, 0.3333, 0.3485], ["H", 0.1667, 0.6667, 0.3262], ["H", 0.3333, 0.0, 0.3262], ["H", 0.1667, 0.1667, 0.3262], ["H", 0.3333, 0.5, 0.3262], ["H", 0.5, 0.8333, 0.3262], ["H", 0.5, 0.3333, 0.3262], ["H", 0.6667, 0.6667, 0.3262], ["H", 0.8333, 0.0, 0.3262], ["H", 0.6667, 0.1667, 0.3262], ["H", 0.8333, 0.5, 0.3262], ["H", 0.0, 0.8333, 0.3262], ["H", 0.0, 0.3333, 0.3262], ["Si", 0.0009, 0.5024, 0.0018], ["Si", 0.1647, 0.8262, 0.9991], ["Si", 0.0004, 0.0012, 0.0002], ["Si", 0.1717, 0.343, 0.9985], ["Si", 0.3404, 0.6752, 0.0007], ["Si", 0.3346, 0.1682, 0.0006], ["Si", 0.5015, 0.5003, 0.0012], ["Si", 0.6709, 0.8361, 0.0024], ["Si", 0.5044, 0.9997, 0.9992], ["Si", 0.6626, 0.3343, 0.0003], ["Si", 0.8334, 0.67, 0.0003], ["Si", 0.8363, 0.1723, 0.0], ["C", 0.1698, 0.6671, 0.0141], ["C", 0.3331, 0.9975, 0.0112], ["C", 0.1671, 0.1707, 0.0115], ["C", 0.3366, 0.5053, 0.0127], ["C", 0.5051, 0.8375, 0.0142], ["C", 0.4988, 0.3333, 0.0148], ["C", 0.6674, 0.667, 0.0141], ["C", 0.8367, 0.0054, 0.0137], ["C", 0.6673, 0.169, 0.0123], ["C", 0.8316, 0.5015, 0.0127], ["C", 0.0026, 0.8346, 0.013], ["C", 0.0032, 0.3362, 0.013], ["Si", 0.1674, 0.667, 0.053], ["Si", 0.3332, 0.9992, 0.0519], ["Si", 0.1665, 0.1677, 0.052], ["Si", 0.3336, 0.5008, 0.0525], ["Si", 0.5008, 0.8341, 0.0531], ["Si", 0.4999, 0.3332, 0.0532], ["Si", 0.6667, 0.6663, 0.0531], ["Si", 0.8341, 0.0013, 0.0529], ["Si", 0.6664, 0.1668, 0.0523], ["Si", 0.8325, 0.5003, 0.0525], ["Si", 0.0007, 0.8335, 0.0525], ["Si", 0.0009, 0.3336, 0.0526], ["C", 0.1667, 0.5, 0.0656], ["C", 0.3333, 0.8333, 0.0656], ["C", 0.1667, 1.0, 0.0656], ["C", 0.3333, 0.3333, 0.0656], ["C", 0.5, 0.6667, 0.0656], ["C", 0.5, 0.1667, 0.0656], ["C", 0.6667, 0.5, 0.0656], ["C", 0.8333, 0.8333, 0.0656], ["C", 0.6667, 1.0, 0.0656], ["C", 0.8333, 0.3333, 0.0656], ["C", 0.0, 0.6667, 0.0656], ["C", 0.0, 0.1667, 0.0656], ["Si", 0.1667, 0.5, 0.1051], ["Si", 0.3333, 0.8333, 0.1051], ["Si", 0.1667, 1.0, 0.1051], ["Si", 0.3333, 0.3333, 0.1051], ["Si", 0.5, 0.6667, 0.1051], ["Si", 0.5, 0.1667, 0.1051], ["Si", 0.6667, 0.5, 0.1051], ["Si", 0.8333, 0.8333, 0.1051], ["Si", 0.6667, 1.0, 0.1051], ["Si", 0.8333, 0.3333, 0.1051], ["Si", 0.0, 0.6667, 0.1051], ["Si", 0.0, 0.1667, 0.1051], ["C", 0.1667, 0.6667, 0.1182], ["C", 0.3333, 0.0, 0.1182], ["C", 0.1667, 0.1667, 0.1182], ["C", 0.3333, 0.5, 0.1182], ["C", 0.5, 0.8333, 0.1182], ["C", 0.5, 0.3333, 0.1182], ["C", 0.6667, 0.6667, 0.1182], ["C", 0.8333, 0.0, 0.1182], ["C", 0.6667, 0.1667, 0.1182], ["C", 0.8333, 0.5, 0.1182], ["C", 0.0, 0.8333, 0.1182], ["C", 0.0, 0.3333, 0.1182], ["Si", 0.1667, 0.6667, 0.1576], ["Si", 0.3333, 0.0, 0.1576], ["Si", 0.1667, 0.1667, 0.1576], ["Si", 0.3333, 0.5, 0.1576], ["Si", 0.5, 0.8333, 0.1576], ["Si", 0.5, 0.3333, 0.1576], ["Si", 0.6667, 0.6667, 0.1576], ["Si", 0.8333, 0.0, 0.1576], ["Si", 0.6667, 0.1667, 0.1576], ["Si", 0.8333, 0.5, 0.1576], ["Si", 0.0, 0.8333, 0.1576], ["Si", 0.0, 0.3333, 0.1576], ["C", 1.0, 0.5, 0.1707], ["C", 0.1667, 0.8333, 0.1707], ["C", 0.0, 0.0, 0.1707], ["C", 0.1667, 0.3333, 0.1707], ["C", 0.3333, 0.6667, 0.1707], ["C", 0.3333, 0.1667, 0.1707], ["C", 0.5, 0.5, 0.1707], ["C", 0.6667, 0.8333, 0.1707], ["C", 0.5, 1.0, 0.1707], ["C", 0.6667, 0.3333, 0.1707], ["C", 0.8333, 0.6667, 0.1707], ["C", 0.8333, 0.1667, 0.1707], ["Si", 1.0, 0.5, 0.2102], ["Si", 0.1667, 0.8333, 0.2102], ["Si", 0.0, 0.0, 0.2102], ["Si", 0.1667, 0.3333, 0.2102], ["Si", 0.3333, 0.6667, 0.2102], ["Si", 0.3333, 0.1667, 0.2102], ["Si", 0.5, 0.5, 0.2102], ["Si", 0.6667, 0.8333, 0.2102], ["Si", 0.5, 1.0, 0.2102], ["Si", 0.6667, 0.3333, 0.2102], ["Si", 0.8333, 0.6667, 0.2102], ["Si", 0.8333, 0.1667, 0.2102], ["C", 0.1667, 0.6667, 0.2233], ["C", 0.3333, 0.0, 0.2233], ["C", 0.1667, 0.1667, 0.2233], ["C", 0.3333, 0.5, 0.2233], ["C", 0.5, 0.8333, 0.2233], ["C", 0.5, 0.3333, 0.2233], ["C", 0.6667, 0.6667, 0.2233], ["C", 0.8333, 0.0, 0.2233], ["C", 0.6667, 0.1667, 0.2233], ["C", 0.8333, 0.5, 0.2233], ["C", 0.0, 0.8333, 0.2233], ["C", 0.0, 0.3333, 0.2233], ["H", 0.1667, 0.6667, 0.2457], ["H", 0.3333, 0.0, 0.2457], ["H", 0.1667, 0.1667, 0.2457], ["H", 0.3333, 0.5, 0.2457], ["H", 0.5, 0.8333, 0.2457], ["H", 0.5, 0.3333, 0.2457], ["H", 0.6667, 0.6667, 0.2457], ["H", 0.8333, 0.0, 0.2457], ["H", 0.6667, 0.1667, 0.2457], ["H", 0.8333, 0.5, 0.2457], ["H", 0.0, 0.8333, 0.2457], ["H", 0.0, 0.3333, 0.2457], ["O", 0.6709, 0.725, 0.7929], ["Si", 0.1211, 0.6959, 0.6738], ["O", 0.0187, 0.5442, 0.6908], ["O", 0.7051, 0.9891, 0.827], ["O", 0.5161, 0.5212, 0.6984], ["O", 0.5305, 0.7947, 0.9242], ["O", 0.6539, 0.1363, 0.8634], ["Si", 0.4528, 0.1192, 0.795], ["Si", 0.1694, 0.4111, 0.9324], ["O", 0.8918, 0.4857, 0.8744], ["Si", 0.715, 0.0779, 0.7994], ["O", 0.5002, 0.4805, 0.9671], ["Si", 0.854, 0.2192, 0.933], ["O", 0.0316, 0.1197, 0.7013], ["Si", 0.6361, 0.0028, 0.6227], ["O", 0.9983, 0.3023, 0.6667], ["Si", 0.6903, 0.9011, 0.911], ["O", 0.8422, 0.1883, 0.9663], ["Si", 0.9504, 0.3399, 0.7709], ["Si", 0.6573, 0.1221, 0.6841], ["Si", 0.5695, 0.4362, 0.8964], ["O", 0.6435, 0.5228, 0.6505], ["O", 0.0122, 0.5299, 0.605], ["Si", 0.4918, 0.3339, 0.954], ["O", 0.8558, 0.4409, 0.6466], ["Si", 0.4307, 0.8408, 0.9442], ["O", 0.3347, 0.6589, 0.6066], ["O", 0.1248, 0.1442, 0.6496], ["O", 0.4705, 0.681, 0.7572], ["O", 0.8287, 0.3474, 0.9229], ["O", 0.8084, 0.8562, 0.9212], ["O", 0.6356, 0.3323, 0.9663], ["Nd", 0.6305, 0.3197, 0.7318], ["O", 0.43, 0.7466, 0.8079], ["O", 0.5811, 0.4826, 0.8176], ["O", 0.9076, 0.1354, 0.8651], ["Nd", 0.2169, 0.9344, 0.7369], ["O", 0.8287, 0.2788, 0.7472], ["Si", 0.8632, 0.4968, 0.9067], ["O", 0.8319, 0.694, 0.9661], ["O", 0.2853, 0.1517, 0.6048], ["O", 0.4917, 0.8688, 0.6434], ["O", 0.3052, 0.7889, 0.7443], ["O", 0.8822, 0.2033, 0.7943], ["O", 0.2731, 0.4225, 0.907], ["O", 0.5178, 0.1048, 0.7005], ["O", 0.3401, 0.8687, 0.9211], ["O", 0.657, 0.8679, 0.6076], ["Si", 0.7392, 0.0478, 0.8591], ["Si", 0.8307, 0.837, 0.9541], ["Nd", 0.401, 0.035, 0.8832], ["O", 0.3459, 0.8158, 0.8533], ["O", 0.3254, 0.3867, 0.8447], ["O", 0.2159, 0.0581, 0.8791], ["Si", 0.2218, 0.2862, 0.7626], ["O", 0.4979, 0.7956, 0.7072], ["Nd", 0.143, 0.2086, 0.8763], ["O", 0.4382, 0.5977, 0.6517], ["O", 0.6534, 0.3493, 0.6061], ["O", 0.6613, 0.1112, 0.6506], ["O", 0.7767, 0.2937, 0.6922], ["O", 0.1738, 0.5664, 0.9293], ["O", 0.4165, 0.2114, 0.8179], ["O", 0.4633, 0.3221, 0.921], ["O", 0.1557, 0.3092, 0.6054], ["Si", 0.6973, 0.586, 0.7926], ["O", 0.0235, 0.7111, 0.6492], ["O", 0.691, 0.837, 0.9686], ["Si", 0.318, 0.8013, 0.82], ["O", 0.1975, 0.8563, 0.6066], ["O", 0.6258, 0.1669, 0.8018], ["O", 0.0176, 0.2647, 0.923], ["O", 0.0021, 0.015, 0.6042], ["Nd", 0.9012, 0.0682, 0.7396], ["O", 0.6719, 0.4929, 0.7651], ["Si", 0.0912, 0.6418, 0.9458], ["O", 0.4853, 0.4598, 0.607], ["Si", 0.5742, 0.6034, 0.6675], ["O", 0.7547, 0.8429, 0.7275], ["O", 0.8459, 0.647, 0.6076], ["O", 0.1879, 0.3706, 0.9645], ["Si", 0.6671, 0.8521, 0.7013], ["O", 0.6481, 0.9497, 0.7761], ["O", 0.3595, 0.9536, 0.8048], ["Nd", 0.3399, 0.0055, 0.6433], ["O", 0.5532, 0.3243, 0.8722], ["O", 0.512, 0.9825, 0.9652], ["O", 0.2404, 0.6707, 0.6576], ["O", 0.3202, 0.3585, 0.7902], ["O", 0.152, 0.7901, 0.9651], ["O", 0.9774, 0.9789, 0.966], ["Si", 0.553, 0.7727, 0.784], ["O", 0.2543, 0.3537, 0.6829], ["Si", 0.347, 0.4454, 0.7088], ["Si", 0.9187, 0.3954, 0.6729], ["O", 0.9717, 0.4844, 0.7854], ["O", 0.6887, 0.7718, 0.6745], ["O", 0.7382, 0.0659, 0.9194], ["O", 0.0005, 0.5102, 0.9681], ["O", 0.7914, 0.1369, 0.6067], ["O", 0.2853, 0.5493, 0.7186], ["O", 0.1304, 0.1129, 0.7608], ["O", 0.4609, 0.2494, 0.6469], ["Si", 0.3841, 0.7094, 0.7319], ["O", 0.8554, 0.622, 0.8072], ["O", 0.9886, 0.6434, 0.9218], ["O", 0.5495, 0.5679, 0.8864], ["O", 0.1933, 0.8464, 0.6904], ["O", 0.0997, 0.3421, 0.7615], ["O", 0.5101, 0.0217, 0.6044], ["Si", 0.0116, 0.6534, 0.7914], ["O", 0.4393, 0.1438, 0.7626], ["O", 0.3344, 0.3469, 0.736], ["O", 0.3515, 0.1889, 0.9666], ["O", 0.7237, 0.5137, 0.9122], ["O", 0.729, 0.028, 0.697], ["O", 0.1452, 0.6988, 0.8139], ["Nd", 0.3943, 0.6297, 0.8765], ["Si", 0.3785, 0.6977, 0.639], ["Si", 0.4046, 0.3618, 0.8185], ["O", 0.3563, 0.7045, 0.9669], ["Si", 0.0938, 0.2263, 0.6753], ["O", 0.0477, 0.7644, 0.7668], ["Si", 0.1411, 0.1589, 0.6164], ["Si", 0.9312, 0.5847, 0.6265], ["O", 0.6598, 0.8912, 0.8775], ["Si", 0.5568, 0.3879, 0.6279], ["Nd", 0.7316, 0.3689, 0.8414]]}, "structure_after_r2scan": {"lattice_angstrom": [[9.228, 5.328, 0.0], [-9.228, 5.328, 0.0], [0.0, 0.0, 47.92]], "sites_fractional": [["Si", 0.001, 0.5031, 0.5713], ["Si", 0.1709, 0.8352, 0.573], ["Si", 0.994, 0.9964, 0.5697], ["Si", 0.1626, 0.3303, 0.571], ["Si", 0.3321, 0.6652, 0.5722], ["Si", 0.3238, 0.1618, 0.5699], ["Si", 0.4946, 0.4902, 0.5733], ["Si", 0.6635, 0.8371, 0.5736], ["Si", 0.4987, 0.0041, 0.57], ["Si", 0.6634, 0.3333, 0.5713], ["Si", 0.8357, 0.6628, 0.5735], ["Si", 0.8252, 0.1614, 0.5726], ["C", 0.1681, 0.6674, 0.5586], ["C", 0.3321, 0.0008, 0.5579], ["C", 0.1612, 0.1648, 0.5568], ["C", 0.3321, 0.4978, 0.5596], ["C", 0.4973, 0.8334, 0.5589], ["C", 0.4949, 0.3284, 0.5582], ["C", 0.6648, 0.6653, 0.5625], ["C", 0.8287, 0.9976, 0.5583], ["C", 0.6658, 0.169, 0.5579], ["C", 0.8317, 0.4985, 0.5584], ["C", 0.9991, 0.8305, 0.5595], ["C", 0.9956, 0.3316, 0.5601], ["Si", 0.1673, 0.6672, 0.5195], ["Si", 0.3332, 0.0001, 0.519], ["Si", 0.1658, 0.1665, 0.5185], ["Si", 0.3333, 0.4995, 0.5198], ["Si", 0.4995, 0.8331, 0.5196], ["Si", 0.4989, 0.3321, 0.5192], ["Si", 0.6666, 0.6667, 0.5208], ["Si", 0.832, 0.9994, 0.5193], ["Si", 0.6669, 0.1676, 0.5191], ["Si", 0.8331, 0.4998, 0.5194], ["Si", 0.9997, 0.8321, 0.5198], ["Si", 0.9987, 0.3326, 0.5199], ["C", 0.1667, 0.5, 0.5063], ["C", 0.3333, 0.8333, 0.5063], ["C", 0.1667, 1.0, 0.5063], ["C", 0.3333, 0.3333, 0.5063], ["C", 0.5, 0.6667, 0.5063], ["C", 0.5, 0.1667, 0.5063], ["C", 0.6667, 0.5, 0.5063], ["C", 0.8333, 0.8333, 0.5063], ["C", 0.6667, 1.0, 0.5063], ["C", 0.8333, 0.3333, 0.5063], ["C", 0.0, 0.6667, 0.5063], ["C", 0.0, 0.1667, 0.5063], ["Si", 0.1667, 0.5, 0.4668], ["Si", 0.3333, 0.8333, 0.4668], ["Si", 0.1667, 1.0, 0.4668], ["Si", 0.3333, 0.3333, 0.4668], ["Si", 0.5, 0.6667, 0.4668], ["Si", 0.5, 0.1667, 0.4668], ["Si", 0.6667, 0.5, 0.4668], ["Si", 0.8333, 0.8333, 0.4668], ["Si", 0.6667, 1.0, 0.4668], ["Si", 0.8333, 0.3333, 0.4668], ["Si", 0.0, 0.6667, 0.4668], ["Si", 0.0, 0.1667, 0.4668], ["C", 0.1667, 0.6667, 0.4536], ["C", 0.3333, 0.0, 0.4536], ["C", 0.1667, 0.1667, 0.4536], ["C", 0.3333, 0.5, 0.4536], ["C", 0.5, 0.8333, 0.4536], ["C", 0.5, 0.3333, 0.4536], ["C", 0.6667, 0.6667, 0.4536], ["C", 0.8333, 0.0, 0.4536], ["C", 0.6667, 0.1667, 0.4536], ["C", 0.8333, 0.5, 0.4536], ["C", 0.0, 0.8333, 0.4536], ["C", 0.0, 0.3333, 0.4536], ["Si", 0.1667, 0.6667, 0.4142], ["Si", 0.3333, 0.0, 0.4142], ["Si", 0.1667, 0.1667, 0.4142], ["Si", 0.3333, 0.5, 0.4142], ["Si", 0.5, 0.8333, 0.4142], ["Si", 0.5, 0.3333, 0.4142], ["Si", 0.6667, 0.6667, 0.4142], ["Si", 0.8333, 0.0, 0.4142], ["Si", 0.6667, 0.1667, 0.4142], ["Si", 0.8333, 0.5, 0.4142], ["Si", 0.0, 0.8333, 0.4142], ["Si", 0.0, 0.3333, 0.4142], ["C", 1.0, 0.5, 0.4012], ["C", 0.1667, 0.8333, 0.4012], ["C", 0.0, 0.0, 0.4012], ["C", 0.1667, 0.3333, 0.4012], ["C", 0.3333, 0.6667, 0.4012], ["C", 0.3333, 0.1667, 0.4012], ["C", 0.5, 0.5, 0.4012], ["C", 0.6667, 0.8333, 0.4012], ["C", 0.5, 1.0, 0.4012], ["C", 0.6667, 0.3333, 0.4012], ["C", 0.8333, 0.6667, 0.4012], ["C", 0.8333, 0.1667, 0.4012], ["Si", 1.0, 0.5, 0.3617], ["Si", 0.1667, 0.8333, 0.3617], ["Si", 0.0, 0.0, 0.3617], ["Si", 0.1667, 0.3333, 0.3617], ["Si", 0.3333, 0.6667, 0.3617], ["Si", 0.3333, 0.1667, 0.3617], ["Si", 0.5, 0.5, 0.3617], ["Si", 0.6667, 0.8333, 0.3617], ["Si", 0.5, 1.0, 0.3617], ["Si", 0.6667, 0.3333, 0.3617], ["Si", 0.8333, 0.6667, 0.3617], ["Si", 0.8333, 0.1667, 0.3617], ["C", 0.1667, 0.6667, 0.3485], ["C", 0.3333, 0.0, 0.3485], ["C", 0.1667, 0.1667, 0.3485], ["C", 0.3333, 0.5, 0.3485], ["C", 0.5, 0.8333, 0.3485], ["C", 0.5, 0.3333, 0.3485], ["C", 0.6667, 0.6667, 0.3485], ["C", 0.8333, 0.0, 0.3485], ["C", 0.6667, 0.1667, 0.3485], ["C", 0.8333, 0.5, 0.3485], ["C", 0.0, 0.8333, 0.3485], ["C", 0.0, 0.3333, 0.3485], ["H", 0.1667, 0.6667, 0.3262], ["H", 0.3333, 0.0, 0.3262], ["H", 0.1667, 0.1667, 0.3262], ["H", 0.3333, 0.5, 0.3262], ["H", 0.5, 0.8333, 0.3262], ["H", 0.5, 0.3333, 0.3262], ["H", 0.6667, 0.6667, 0.3262], ["H", 0.8333, 0.0, 0.3262], ["H", 0.6667, 0.1667, 0.3262], ["H", 0.8333, 0.5, 0.3262], ["H", 0.0, 0.8333, 0.3262], ["H", 0.0, 0.3333, 0.3262], ["Si", 0.0005, 0.5004, 0.0014], ["Si", 0.1645, 0.8247, 0.9983], ["Si", 0.0016, 0.0013, 0.0005], ["Si", 0.1701, 0.3403, 0.9987], ["Si", 0.3402, 0.6735, 0.0007], ["Si", 0.335, 0.1685, 0.0], ["Si", 0.5013, 0.4999, 0.001], ["Si", 0.6723, 0.8362, 0.0024], ["Si", 0.5036, 0.9991, 0.9992], ["Si", 0.6627, 0.3337, 0.0003], ["Si", 0.8336, 0.6692, 0.0002], ["Si", 0.8343, 0.1713, 0.0002], ["C", 0.1693, 0.666, 0.0136], ["C", 0.3324, 0.997, 0.0107], ["C", 0.1679, 0.1701, 0.0116], ["C", 0.336, 0.5039, 0.0126], ["C", 0.5052, 0.8367, 0.014], ["C", 0.4989, 0.3331, 0.0147], ["C", 0.6673, 0.6663, 0.0139], ["C", 0.8374, 0.0057, 0.0138], ["C", 0.6659, 0.1679, 0.0126], ["C", 0.8324, 0.5009, 0.0124], ["C", 0.0033, 0.8338, 0.0128], ["C", 0.0022, 0.3349, 0.013], ["Si", 0.1672, 0.6667, 0.0527], ["Si", 0.3328, 0.999, 0.0517], ["Si", 0.1667, 0.1675, 0.0521], ["Si", 0.3335, 0.5006, 0.0524], ["Si", 0.501, 0.834, 0.053], ["Si", 0.4998, 0.3332, 0.0531], ["Si", 0.6665, 0.666, 0.053], ["Si", 0.8343, 0.0016, 0.0529], ["Si", 0.666, 0.1665, 0.0523], ["Si", 0.8326, 0.5002, 0.0524], ["Si", 0.001, 0.8332, 0.0524], ["Si", 0.0007, 0.3333, 0.0525], ["C", 0.1667, 0.5, 0.0656], ["C", 0.3333, 0.8333, 0.0656], ["C", 0.1667, 1.0, 0.0656], ["C", 0.3333, 0.3333, 0.0656], ["C", 0.5, 0.6667, 0.0656], ["C", 0.5, 0.1667, 0.0656], ["C", 0.6667, 0.5, 0.0656], ["C", 0.8333, 0.8333, 0.0656], ["C", 0.6667, 1.0, 0.0656], ["C", 0.8333, 0.3333, 0.0656], ["C", 0.0, 0.6667, 0.0656], ["C", 0.0, 0.1667, 0.0656], ["Si", 0.1667, 0.5, 0.1051], ["Si", 0.3333, 0.8333, 0.1051], ["Si", 0.1667, 1.0, 0.1051], ["Si", 0.3333, 0.3333, 0.1051], ["Si", 0.5, 0.6667, 0.1051], ["Si", 0.5, 0.1667, 0.1051], ["Si", 0.6667, 0.5, 0.1051], ["Si", 0.8333, 0.8333, 0.1051], ["Si", 0.6667, 1.0, 0.1051], ["Si", 0.8333, 0.3333, 0.1051], ["Si", 0.0, 0.6667, 0.1051], ["Si", 0.0, 0.1667, 0.1051], ["C", 0.1667, 0.6667, 0.1182], ["C", 0.3333, 0.0, 0.1182], ["C", 0.1667, 0.1667, 0.1182], ["C", 0.3333, 0.5, 0.1182], ["C", 0.5, 0.8333, 0.1182], ["C", 0.5, 0.3333, 0.1182], ["C", 0.6667, 0.6667, 0.1182], ["C", 0.8333, 0.0, 0.1182], ["C", 0.6667, 0.1667, 0.1182], ["C", 0.8333, 0.5, 0.1182], ["C", 0.0, 0.8333, 0.1182], ["C", 0.0, 0.3333, 0.1182], ["Si", 0.1667, 0.6667, 0.1576], ["Si", 0.3333, 0.0, 0.1576], ["Si", 0.1667, 0.1667, 0.1576], ["Si", 0.3333, 0.5, 0.1576], ["Si", 0.5, 0.8333, 0.1576], ["Si", 0.5, 0.3333, 0.1576], ["Si", 0.6667, 0.6667, 0.1576], ["Si", 0.8333, 0.0, 0.1576], ["Si", 0.6667, 0.1667, 0.1576], ["Si", 0.8333, 0.5, 0.1576], ["Si", 0.0, 0.8333, 0.1576], ["Si", 0.0, 0.3333, 0.1576], ["C", 1.0, 0.5, 0.1707], ["C", 0.1667, 0.8333, 0.1707], ["C", 0.0, 0.0, 0.1707], ["C", 0.1667, 0.3333, 0.1707], ["C", 0.3333, 0.6667, 0.1707], ["C", 0.3333, 0.1667, 0.1707], ["C", 0.5, 0.5, 0.1707], ["C", 0.6667, 0.8333, 0.1707], ["C", 0.5, 1.0, 0.1707], ["C", 0.6667, 0.3333, 0.1707], ["C", 0.8333, 0.6667, 0.1707], ["C", 0.8333, 0.1667, 0.1707], ["Si", 1.0, 0.5, 0.2102], ["Si", 0.1667, 0.8333, 0.2102], ["Si", 0.0, 0.0, 0.2102], ["Si", 0.1667, 0.3333, 0.2102], ["Si", 0.3333, 0.6667, 0.2102], ["Si", 0.3333, 0.1667, 0.2102], ["Si", 0.5, 0.5, 0.2102], ["Si", 0.6667, 0.8333, 0.2102], ["Si", 0.5, 1.0, 0.2102], ["Si", 0.6667, 0.3333, 0.2102], ["Si", 0.8333, 0.6667, 0.2102], ["Si", 0.8333, 0.1667, 0.2102], ["C", 0.1667, 0.6667, 0.2233], ["C", 0.3333, 0.0, 0.2233], ["C", 0.1667, 0.1667, 0.2233], ["C", 0.3333, 0.5, 0.2233], ["C", 0.5, 0.8333, 0.2233], ["C", 0.5, 0.3333, 0.2233], ["C", 0.6667, 0.6667, 0.2233], ["C", 0.8333, 0.0, 0.2233], ["C", 0.6667, 0.1667, 0.2233], ["C", 0.8333, 0.5, 0.2233], ["C", 0.0, 0.8333, 0.2233], ["C", 0.0, 0.3333, 0.2233], ["H", 0.1667, 0.6667, 0.2457], ["H", 0.3333, 0.0, 0.2457], ["H", 0.1667, 0.1667, 0.2457], ["H", 0.3333, 0.5, 0.2457], ["H", 0.5, 0.8333, 0.2457], ["H", 0.5, 0.3333, 0.2457], ["H", 0.6667, 0.6667, 0.2457], ["H", 0.8333, 0.0, 0.2457], ["H", 0.6667, 0.1667, 0.2457], ["H", 0.8333, 0.5, 0.2457], ["H", 0.0, 0.8333, 0.2457], ["H", 0.0, 0.3333, 0.2457], ["O", 0.6909, 0.6953, 0.7932], ["Si", 0.127, 0.6873, 0.6741], ["O", 0.0242, 0.5358, 0.691], ["O", 0.7265, 0.9676, 0.8281], ["O", 0.5252, 0.5189, 0.6964], ["O", 0.5424, 0.7889, 0.9269], ["O", 0.6668, 0.1217, 0.8612], ["Si", 0.4762, 0.0858, 0.7949], ["Si", 0.1589, 0.3983, 0.9328], ["O", 0.9021, 0.4655, 0.8734], ["Si", 0.7411, 0.054, 0.8], ["O", 0.5012, 0.4816, 0.9668], ["Si", 0.84, 0.2186, 0.9336], ["O", 0.0428, 0.1281, 0.7009], ["Si", 0.6391, 0.001, 0.6222], ["O", 0.0064, 0.301, 0.6643], ["Si", 0.6981, 0.9019, 0.9123], ["O", 0.8316, 0.1871, 0.9666], ["Si", 0.9747, 0.311, 0.7712], ["Si", 0.67, 0.1081, 0.6846], ["Si", 0.5659, 0.4292, 0.8931], ["O", 0.6471, 0.5157, 0.6488], ["O", 0.0119, 0.5255, 0.605], ["Si", 0.4946, 0.336, 0.9536], ["O", 0.8582, 0.4372, 0.6471], ["Si", 0.4379, 0.8395, 0.9447], ["O", 0.3355, 0.6563, 0.6061], ["O", 0.1266, 0.1368, 0.6492], ["O", 0.4965, 0.6603, 0.7568], ["O", 0.8068, 0.3412, 0.9228], ["O", 0.819, 0.8604, 0.9216], ["O", 0.6365, 0.3329, 0.9664], ["Nd", 0.6569, 0.2815, 0.735], ["O", 0.45, 0.7181, 0.8077], ["O", 0.5919, 0.4474, 0.8167], ["O", 0.9177, 0.1116, 0.868], ["Nd", 0.2348, 0.9079, 0.7377], ["O", 0.8499, 0.2401, 0.7477], ["Si", 0.8612, 0.4906, 0.9041], ["O", 0.8347, 0.6935, 0.9658], ["O", 0.2844, 0.144, 0.6043], ["O", 0.4854, 0.8678, 0.6428], ["O", 0.3311, 0.7726, 0.7469], ["O", 0.9088, 0.1788, 0.7953], ["O", 0.2604, 0.4025, 0.9078], ["O", 0.5334, 0.09, 0.7022], ["O", 0.3577, 0.8572, 0.9179], ["O", 0.6554, 0.8649, 0.6074], ["Si", 0.7518, 0.0313, 0.8598], ["Si", 0.8378, 0.8393, 0.9545], ["Nd", 0.4109, 0.0208, 0.8793], ["O", 0.3569, 0.7862, 0.8536], ["O", 0.3133, 0.3221, 0.8394], ["O", 0.2274, 0.0448, 0.8791], ["Si", 0.2422, 0.255, 0.7591], ["O", 0.5133, 0.78, 0.7077], ["Nd", 0.1597, 0.2017, 0.875], ["O", 0.4504, 0.6013, 0.6498], ["O", 0.6573, 0.347, 0.6053], ["O", 0.6766, 0.1018, 0.6513], ["O", 0.7883, 0.2818, 0.6927], ["O", 0.1787, 0.5627, 0.9289], ["O", 0.4411, 0.1777, 0.8177], ["O", 0.4782, 0.3295, 0.9207], ["O", 0.1571, 0.3047, 0.6052], ["Si", 0.7123, 0.5538, 0.7923], ["O", 0.0303, 0.7067, 0.6497], ["O", 0.6989, 0.8407, 0.9688], ["Si", 0.3363, 0.7676, 0.8199], ["O", 0.1956, 0.8507, 0.606], ["O", 0.6524, 0.1445, 0.8006], ["O", 0.0021, 0.2655, 0.9235], ["O", 0.0016, 0.0128, 0.6038], ["Nd", 0.9198, 0.0473, 0.7387], ["O", 0.6898, 0.4645, 0.7646], ["Si", 0.0894, 0.6352, 0.9452], ["O", 0.4824, 0.45, 0.6066], ["Si", 0.5824, 0.6001, 0.6658], ["O", 0.7741, 0.8259, 0.7257], ["O", 0.8521, 0.6468, 0.6077], ["O", 0.1818, 0.3621, 0.9647], ["Si", 0.6823, 0.8394, 0.7009], ["O", 0.6751, 0.9245, 0.777], ["O", 0.3839, 0.9231, 0.8057], ["Nd", 0.3374, 0.9955, 0.6409], ["O", 0.5549, 0.3053, 0.8718], ["O", 0.5095, 0.9821, 0.9649], ["O", 0.2416, 0.6578, 0.6573], ["O", 0.3513, 0.3183, 0.7854], ["O", 0.1535, 0.7861, 0.9639], ["O", 0.9838, 0.9812, 0.9662], ["Si", 0.5754, 0.7464, 0.7844], ["O", 0.2647, 0.3554, 0.6801], ["Si", 0.3582, 0.4331, 0.707], ["Si", 0.9245, 0.3893, 0.6724], ["O", 0.9921, 0.4581, 0.7831], ["O", 0.7014, 0.7675, 0.6726], ["O", 0.7297, 0.0622, 0.92], ["O", 0.0005, 0.5048, 0.9674], ["O", 0.7911, 0.1344, 0.6059], ["O", 0.2975, 0.5329, 0.72], ["O", 0.1482, 0.0813, 0.7563], ["O", 0.4635, 0.238, 0.6456], ["Si", 0.4047, 0.6915, 0.7331], ["O", 0.869, 0.5836, 0.8072], ["O", 0.9885, 0.6327, 0.9204], ["O", 0.5164, 0.5389, 0.8822], ["O", 0.203, 0.8363, 0.6913], ["O", 0.1216, 0.3115, 0.7614], ["O", 0.5122, 0.0227, 0.6044], ["Si", 0.0286, 0.6238, 0.7911], ["O", 0.4566, 0.1075, 0.7626], ["O", 0.3454, 0.3214, 0.7317], ["O", 0.3525, 0.1916, 0.9661], ["O", 0.7317, 0.5271, 0.9039], ["O", 0.7423, 0.0153, 0.6975], ["O", 0.1639, 0.6675, 0.8131], ["Nd", 0.3865, 0.6433, 0.8882], ["Si", 0.3813, 0.6947, 0.6383], ["Si", 0.4156, 0.3198, 0.8158], ["O", 0.3577, 0.7026, 0.9667], ["Si", 0.1022, 0.2275, 0.6741], ["O", 0.0621, 0.7384, 0.7673], ["Si", 0.1422, 0.1541, 0.6161], ["Si", 0.934, 0.5817, 0.6268], ["O", 0.6597, 0.8806, 0.8794], ["Si", 0.5566, 0.3789, 0.6271], ["Nd", 0.7336, 0.3472, 0.8413]]}, "definitions": "The barrier for holes is the channel's valence edge less the insulator's, and that for electrons is the insulator's conduction edge less the channel's. By our own rule, the glass's valence edge passes over one filled level for every 20 anions, which in oxides usually puts it 0.2 to 0.7 eV under the highest, and with nitrogen can put it further. Its conduction edge passes over up to as many empty levels that are spread over fewer than ten atoms.", "run_times": ["r²SCAN and HSE06 on the channel's crystal in our DFT code (8 atoms): 8 s on 16 vCPUs (Intel Xeon).", "melt, quench and vibrations of the glass with PET-MAD, 6 runs (116 atoms): 2,160 to 2,812 s each on 4 vCPUs (AMD EPYC).", "r²SCAN relaxation of the glass in our DFT code, 6 runs (116 atoms): 204 to 504 s each on 16 vCPUs (AMD EPYC, Intel Xeon).", "levels of the glass in our DFT code, once with HSE06 and twice with dielectric-dependent PBE0, 6 runs (116 atoms): 212 to 333 s each on 16 vCPUs (AMD EPYC).", "melt and quench of the insulator on the channel with PET-MAD, 10 runs (296 atoms): 753 to 2,595 s each on 16 vCPUs (AMD EPYC, Intel Xeon).", "r²SCAN relaxation of the stack in our DFT code, 10 runs (392 atoms): 276 to 676 s each on 16 vCPUs (AMD EPYC, Intel Xeon)."]}